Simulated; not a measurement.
{"formula": "SnCl2", "space_group": "Pnma", "property": "dielectric response", "method": {"name": "r²SCAN perturbation theory for the field, and r²SCAN+rVV10 finite displacements for the vibrations, at 0 K", "program": "dft", "known_error": "In our tests against measurements, in r²SCAN, electronic permittivities of main-group and closed-shell compounds were typically 4% too high (65 crystals), and static ones over 40 were from 6 to 130% too high, the largest worst (8, mostly measured at room temperature)."}, "notes": ["The indices and the reflectance, at normal incidence, hold well below the gap and above the vibrations, and the polarisability is by Clausius and Mossotti's relation. A single permittivity is a mean over directions, and the single index and the reflectance follow from the mean electronic permittivity. The principal indices are listed lowest first, and the birefringence is their spread.", "Tensors have x along a and y in the plane of a and b, and a Born tensor is that of the atom at its site's listed position, with a row for each direction of the field. An element's sites are numbered in the structure's order.", "The listed frequencies are harmonic, at Γ and transverse, with each degenerate set given once. Stability away from Γ wasn't calculated.", "The values leave out spin–orbit coupling.", "The remaining notes are on the crystal's structure and ground state.", "The gap of a halide in r²SCAN+rVV10 is typically 25 to 35% too narrow, by our tests."], "caution": "Some of these results are doubtful; see the notes after them.", "values": {"static_permittivity": 59.2, "electronic_permittivity": 4.73, "ionic_permittivity": 54.5, "refractive_index": 2.17, "principal_refractive_indices": [2.063, 2.191, 2.265], "birefringence": 0.202, "reflectance_below_the_gap": 0.137, "electronic_polarisability_Å3_per_formula_unit": 10.4, "static_permittivity_tensor": [[44.7, 0, 0], [0, 124, 0], [0, 0, 8.66]], "electronic_permittivity_tensor": [[4.8, 0, 0], [0, 5.13, 0], [0, 0, 4.26]], "born_charges_e": [{"site": "Sn", "mean": 3.51, "tensor": [[3.59, 0, 0.15], [0, 4.15, 0], [-0.02, 0, 2.78]]}, {"site": "Cl1", "mean": -1.69, "tensor": [[-2.03, 0, -0.53], [0, -1.65, 0], [-0.2, 0, -1.38]]}, {"site": "Cl2", "mean": -1.82, "tensor": [[-1.56, 0, -0.53], [0, -2.5, 0], [-0.24, 0, -1.4]]}], "infrared_active_frequencies_cm-1": [24, 44, 49, 72, 83, 145, 149, 158, 165, 173, 222, 254], "permittivity_that_each_adds": [0.17, 39.5, 9.55, 0.01, 2.69, 1.04, 0.95, 0.01, 0.27, 0.05, 0.29, 0.02], "other_optical_frequencies_cm-1": [17, 24, 24, 55, 80, 87, 88, 101, 107, 116, 137, 139, 150, 166, 166, 166, 173, 179, 193, 202, 213], "highest_polar_longitudinal_frequency_cm-1": 260}, "structure": {"cell": {"a": 7.827, "b": 4.316, "c": 9.304}, "sites": [["Sn", "4c", 0.2306, 0.25, 0.0708], ["Cl", "4c", 0.0226, 0.25, 0.8479], ["Cl", "4c", 0.1431, 0.25, 0.4222]], "relaxed_in": "r²SCAN+rVV10", "starting_structure": "a calculated one from the Materials Project"}, "ground_state": {"method": "r²SCAN+rVV10", "program": "dft", "energy_above_hull_meV_per_atom": 0, "magnetic_order": "none"}, "notes_on_the_results": {"notes": ["Of the 54.5 that the ions add to the mean permittivity, 39.5 comes from the vibration at 44 cm⁻¹ (kinetic energy 63% Cl and 37% Sn) and 9.55 from that at 49 cm⁻¹ (52% Cl and 48% Sn). The lowest vibration that adds 0.1 or more is at 24 cm⁻¹ (71% Sn and 29% Cl), and adds 0.17. The polar vibrations' mean frequency, weighted by what each adds and taken over inverse squares, is 46 cm⁻¹.", "The lowest optical vibration's kinetic energy is 98% Sn, and the highest one's 80% Cl and 20% Sn.", "The lowest frequency is too near zero to tell whether the crystal would distort, since for such a vibration a real one under 20 cm⁻¹ can't be told from an imaginary one.", "The structure's symmetry forbids piezoelectricity.", "The remaining notes are on the crystal's structure and ground state.", "The crystal's relaxation began in space group P2_1/c with 24 atoms in the primitive cell, and ended within 0.03 Å of the higher symmetry of space group Pnma."]}, "run_times": {"this_property": ["r²SCAN+rVV10 finite-difference Γ-point phonons with their ground state (12 atoms, 36 k-points): 68 s on 16 vCPUs (Intel Xeon).", "r²SCAN DFPT permittivity and Born charges with their ground state (12 atoms, 36 k-points, further k-points of its own for the field's response): 31 s on 16 vCPUs (Intel Xeon).", "Together these used 26 vCPU-minutes."]}}